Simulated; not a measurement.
{"property": "capture of carriers at a defect's level", "host": "α-quartz SiO₂", "formula": "SiO2", "space_group": "P3_221", "defect": "Ga on a site of Si next to N on a site of O", "symbol": "Ga_Si–N_O", "level": "(+1/0)", "method": "Every value is calculated by DFT, and not measured, in our plane-wave PAW DFT code. Each is under its method's name: the screened hybrid HSE06; DD-r²SCAN, which is r²SCAN with a share of 1/ε∞ = 0.417 of unscreened exact exchange; the middle-range hybrid HISS; or plain r²SCAN, whose gap is too narrow. The cell has 144 sites, on r²SCAN's lattice, with one mean-value k-point and smooth cutoffs centred on 510 eV (HSE06 and HISS) and 540 eV (DD-r²SCAN and r²SCAN). Each charge's start came from a search of many sites, shapes and spins in r²SCAN and HSE06, on an earlier build. HSE06 relaxed those starts. To find two states that a downhill path joins, one charge's structure is then given the other charge and relaxed. Each method relaxed both states at those spins, and followed each along the line through the minima, with closed shells kept unpolarised. Lower electronic states were searched for at both minima's structures, and not at the other points. The points take a looser SCF tolerance than the default, which moved a test's energy by under 0.2 meV. Where the carrier leaves its orbital on the defect, the difference of the two curves is extended as a straight line. Levels have Kumagai and Oba's correction (Phys. Rev. B 89, 195205), and count from that method's own band edges. The ions beyond the cell are added, as a second vibration that a point charge displaces, to the relaxation energies, Huang–Rhys factors, light, barriers and cross-sections. Cross-sections follow Alkauskas, Yan and Van de Walle (Phys. Rev. B 90, 075202), on each method's anharmonic curves. All take HSE06's electron–phonon coupling with the bands within 26 meV of the edge, uncorrected for the cell's charge, and a point charge's Sommerfeld factor at HSE06's harmonic mean mass. That analysis is by our own code. There is no spin–orbit coupling, dispersion term, vibrational entropy or narrowing of the gap by vibrations.", "lab_check": {"result": "This kind missed most of the marks that were set before it was compared with measurements. Only its levels passed. The figures are HSE06's, mostly for Si, Ge and GaN, and no gate oxide or silicon nitride was checked.", "levels": "Passed in HSE06 and DD-r²SCAN, and missed in the other two. 55 of 57 were found, and missed by 0.13 eV on average (10% of the gap), and by up to 0.67. DD-r²SCAN's missed by 0.13, HISS's by 0.18 and r²SCAN's by 0.28. Differences within a host missed by 0.14 eV, which is 90% of their mean size, though those over 0.2 eV had the right sign in 93% of pairs. The only three in oxides (Ga₂O₃ and ZnO) were all about 0.4 eV too shallow (34 to 71% of their depth). HSE06's gaps of GaN and AlN are 8% too narrow, and the other hybrids' 5 to 16% too wide. Oxides' gaps may be further off.", "relaxation_energies": "Missed. 20 were too large by 0.17 eV on average (53% of the measured mean), as an offset and not a factor, and the other hybrids' were larger still. In GaN about 0.07 eV of that comes from how the measured ones are defined. Changes within a host were good to 28%, and those over 0.1 eV had the right sign in 96% of pairs. Ten phonon energies were 37% too low, largely as they leave out the ions beyond the cell.", "light": "Missed. All 16 energies were too low, by 0.45 eV on average (17%; DD-r²SCAN's missed by 12% and HISS's by 11%) and by up to 1.3 in ZnO, though changes over 0.2 eV within a host all had the right sign. Ten widths in GaN were within 11% on average, but their order was unreliable.", "cross_sections": "Missed badly. 30 of 44 got a value. The 16 that release under three times their relaxation energy were off by a median factor of 10, and by up to 10⁵. The other 14 were off by a median factor of about 6,000, and by up to 10¹⁰ or more, nearly all too low, as were all 7 at attractive centres.", "barriers": "Missed. The cross-sections' own had a value for only 11, which missed by 0.02 eV on average, or as much as their size. Of the 16 classical barriers on the curves, 8 were under 0.1 eV, and the rest were 0.12 to 2.3 eV. So a high barrier or a small cross-section here doesn't show that the real capture is slow."}, "known_error": "A random sample, of 69 levels of 25 defects, was repeated in HSE06 in a cell about twice as large, at one k-point. In gaps over 2 eV the levels moved by 0.3% of the gap on average, the relaxation energies by 1.5% of their mean and the barriers by 5% of theirs. In narrower gaps those were 1.3%, 7% and 27%, the last mostly in a few cases. Cross-sections typically moved under twofold, but at worst by over 10⁵ (in Ge). By the later, fuller set of those repeats, about one in nine distances between the minima, and one in seven Huang–Rhys factors, moved by 10% or more. Searching 26 crossings in all coordinates changed their barriers by about 20% of their mean, and lowered 5 by over 0.1 eV. In a small cell, VASP's HSE06 repeated 172 sums of the two relaxation energies to 0.3% of their mean in the wider gaps, and to 0.5% in the narrower. In one more it ended in another electronic state, and was 55% higher. A barrier that rests on an extended curve is rough. Searching 61 defects again, with three times the random moves, found a lower state at 7 of their 183 stable charges (4%).", "definitions": "Q is the mass-weighted distance along the straight line from the higher charge's minimum (x = 0) to the lower's (x = 1). A charge's relaxation energy is its energy at the other's structure above its own minimum. Its phonon energy is from the cell's curvature along Q about that minimum, and its Huang–Rhys factor counts the phonons in its relaxation. A barrier on the curves is the least classical energy at which the two states meet, with the carrier at its band's edge. Tunnelling or a crossing off the line can make a real activation energy far lower, and a repulsive centre's field adds to it. Marcus's is (released − λ)²/4λ, for the mean relaxation energy λ, where the two are within twofold. A capture is inverted if it releases more than the final charge's relaxation energy. Light's energies are vertical ones, between the level and that band's edge. They're given where they lie in the gap and both charges keep the carrier on the defect, and don't show that it glows. A width is at half height, for a Gaussian. It takes one vibration along the line for all those in the cell, and so is narrower than they would give wherever soft and stiff ones both take part. A cross-section is for direct capture by many phonons alone, into one final structure, and is the coefficient over √(3kT/m), with the density-of-states mass. It leaves out capture through excited or hydrogen-like states, other vibrations, Auger capture and light, so a real one can be far larger. The carrier is taken to be in its band, though many oxides trap holes by themselves. A host's atom between the sites, with an empty site beside it, has sometimes just swung aside by about 1 Å, with its bonds whole. A small v is a vacancy.", "notes_with_values_in_HSE06_unless_they_name_another_method": ["Some of these results are doubtful; see the notes after them."], "band_gap_eV": {"HSE06": 7.82, "DD-r²SCAN": 10.58, "HISS": 8.97, "r²SCAN": 6.61}, "level_above_valence_band_eV": {"HSE06": 5.17, "DD-r²SCAN": 6.71, "HISS": 5.85, "r²SCAN": 4.21}, "distance_between_the_minima_u½Å": {"HSE06": 10.1, "DD-r²SCAN": 11.07, "HISS": 10.74, "r²SCAN": 10.04}, "longest_move_of_an_atom_Å": {"HSE06": 1.14, "DD-r²SCAN": 1.14, "HISS": 1.12, "r²SCAN": 1.14}, "part_of_each_relaxation_energy_from_ions_beyond_the_cell_eV": 0.33, "states": [{"charge": 1, "net_spin_μB": 1, "structure_in_HSE06": "One Ga lies between the sites, with 3 O at 1.74 to 2.06 Å and 1 N at 1.95 Å. One N lies 0.47 Å from a 2-fold site of O, with 1 O at 1.32 Å, 1 Si at 1.82 Å and 1 Ga at 1.95 Å. A 4-fold site of Si is empty, 1.32 Å from the Ga and 1.35 Å from the N. Those two atoms are 1.95 Å apart.", "relaxation_energy_eV": {"HSE06": 2.21, "DD-r²SCAN": 2.36, "HISS": 2.36, "r²SCAN": 2.14}, "phonon_energy_meV": {"HSE06": 22, "DD-r²SCAN": 21, "HISS": 21, "r²SCAN": 22}, "Huang_Rhys_factor": {"HSE06": 89.0, "DD-r²SCAN": 98.0, "HISS": 98.0, "r²SCAN": 85.0}}, {"charge": 0, "net_spin_μB": 2, "structure_in_HSE06": "One Ga lies between the sites, with 2 O at 1.81 to 1.85 Å and 1 N at 2.02 Å. One N lies 0.68 Å from a 2-fold site of O, with 1 O at 1.33 Å, 1 Si at 1.81 Å and 1 Ga at 2.02 Å. A 4-fold site of Si is empty, 1.16 Å from the Ga and 1.38 Å from the N. Those two atoms are 2.02 Å apart.", "relaxation_energy_eV": {"HSE06": 2.08, "DD-r²SCAN": 2.53, "HISS": 2.43, "r²SCAN": 1.94}, "phonon_energy_meV": {"HSE06": 20, "DD-r²SCAN": 19, "HISS": 19, "r²SCAN": 20}, "Huang_Rhys_factor": {"HSE06": 90.0, "DD-r²SCAN": 120.0, "HISS": 110.0, "r²SCAN": 83.0}}], "electron_capture": {"reaction": "Ga_Si–N_O(+1) + e⁻ → Ga_Si–N_O(0)", "centre": "attractive", "energy_released_eV": {"HSE06": 2.65, "DD-r²SCAN": 3.87, "HISS": 3.12, "r²SCAN": 2.39}, "barrier_rests_on_an_extended_curve_in": "HSE06, HISS and r²SCAN", "Marcus's_barrier_eV": {"HSE06": 0.03, "DD-r²SCAN": 0.21, "HISS": 0.05, "r²SCAN": 0.02}, "emitted_light_eV": {"HSE06": 0.57, "DD-r²SCAN": 1.34, "HISS": 0.69, "r²SCAN": 0.45}, "its_width_at_0_K_eV": {"DD-r²SCAN": 0.52, "HISS": 0.52}, "absorbed_light_that_frees_the_carrier_eV": {"HSE06": 4.86, "DD-r²SCAN": 6.23, "HISS": 5.48, "r²SCAN": 4.53}, "doubts_on_the_cross_section": "With the coupling at Ga_Si–N_O(+1) instead, HSE06 gives 5.5e-15 cm². A value over 8.7e-14 cm² passes what s-wave scattering allows at 300 K, so it only shows that the capture is very fast.", "direct_multiphonon_cross_section_at_300_K_cm²": {"HSE06": 1e-13, "DD-r²SCAN": 5.6e-17, "HISS": 5.3e-14, "r²SCAN": 2.2e-13}, "its_range_among_the_hybrids_in_decades": 3.3, "in_HSE06": {"coupling_eV_per_u½Å": 0.018, "coupling_taken_at": "Ga_Si–N_O(0)", "Sommerfeld_factor_at_300_K": 25.0, "coefficient_at_300_K_cm³_per_s": 1.7e-06, "cross_section_cm²": {"150 K": 1.8e-13, "450 K": 8e-14}, "its_activation_energy_near_300_K_eV": -0.02}}, "hole_capture": {"reaction": "Ga_Si–N_O(0) + h⁺ → Ga_Si–N_O(+1)", "centre": "neutral", "energy_released_eV": {"HSE06": 5.17, "DD-r²SCAN": 6.71, "HISS": 5.85, "r²SCAN": 4.21}, "barrier_on_the_curves_eV": {"HSE06": "over 2.5", "DD-r²SCAN": "over 2.5", "HISS": "over 2.5"}, "Marcus's_barrier_eV": {"HSE06": 1.07, "DD-r²SCAN": 1.86, "HISS": 1.25, "r²SCAN": 0.58}, "emitted_light_eV": {"HSE06": 2.96, "DD-r²SCAN": 4.35, "HISS": 3.49, "r²SCAN": 2.08}, "its_width_at_0_K_eV": {"HSE06": 0.54, "DD-r²SCAN": 0.54, "HISS": 0.54, "r²SCAN": 0.53}, "absorbed_light_that_frees_the_carrier_eV": {"HSE06": 7.25, "DD-r²SCAN": 9.24, "HISS": 8.28, "r²SCAN": 6.16}, "direct_multiphonon_cross_section_at_300_K_cm²": {"HSE06": "under 1e-24", "DD-r²SCAN": "under 1e-24", "HISS": "under 1e-24", "r²SCAN": 1.3e-22}, "in_HSE06": {"coupling_eV_per_u½Å": 0.0087, "coupling_taken_at": "Ga_Si–N_O(+1)", "Sommerfeld_factor_at_300_K": 1.0}}, "agreement_between_methods": {"the_level_lies": {"in the gap's upper half": "HSE06, DD-r²SCAN, HISS and r²SCAN"}, "the_lower_barrier_on_the_curves_is": {"the electron's": "HSE06, DD-r²SCAN, HISS and r²SCAN"}, "the_electron's_capture_is": {"inverted": "HSE06, DD-r²SCAN, HISS and r²SCAN"}, "the_hole's_capture_is": {"inverted": "HSE06, DD-r²SCAN, HISS and r²SCAN"}, "range_of_λ_among_the_hybrids_as_percent_of_its_mean": 13}, "atoms_in_HSE06": {"orbital_that_takes_the_carrier": "By Löwdin's projections at x = 0.5 and one k-point, which can make like atoms differ, it has 61% on Ga1 (mostly s), 7% on O2 (mostly p), 7% on O4 (mostly p) and 5% on N1 (mostly p), and 1% on the half of the atoms that is furthest from the defect.", "bonds_and_near_distances_that_change_most_Å_from_+1_to_0": ["O4–Ga1 2.063 → 2.766", "Si3–O4 1.719 → 1.620", "O4–Si2 1.700 → 1.613", "O3–Ga1 1.768 → 1.854", "O2–Ga1 1.738 → 1.812", "Ga1–N1 1.953 → 2.016"], "columns": "atom | place at x = 0, in Å from the defect's middle | move to x = 1, in Å | moments at x = 0 and 1, in μB | Bader charges likewise", "nearest_atoms": ["Ga1 | 0.92 -0.15 -0.40 | 0.01 0.13 0.36 | 0.02 0.57 | 1.98 1.36", "N1 | -0.84 0.60 0.00 | -0.15 -0.04 0.13 | 0.59 0.68 | -0.65 -0.63", "O1 | -1.18 -0.20 1.00 | -0.33 -0.21 -0.13 | 0.28 0.24 | -0.87 -0.92", "O2 | 1.77 0.00 1.11 | -0.66 -0.79 0.48 | 0.00 0.09 | -1.51 -1.52", "O3 | 0.20 -1.60 -1.11 | 0.07 0.25 -0.04 | 0.01 0.07 | -1.49 -1.53", "Si1 | -1.75 1.49 -1.30 | 0.02 -0.01 0.05 | 0.04 0.05 | 3.30 3.30", "Si2 | 3.42 1.51 -1.30 | 0.08 0.02 -0.14 | 0.00 0.04 | 3.34 3.35", "Si3 | 2.39 -0.71 -3.21 | 0.09 0.02 -0.16 | 0.00 0.01 | 3.34 3.35", "O5 | 1.94 -2.08 2.85 | 0.36 -0.19 0.47 | 0.00 0.00 | -1.67 -1.67"]}, "curves_in_HSE06": {"columns": "x | Q in u½Å | the cell's energy in eV above its own minimum, of Ga_Si–N_O(+1) | of Ga_Si–N_O(0). Brackets mark a point that the curve leaves out, as one charge's electrons are changing their state there or before it, and a dash one that wasn't obtained.", "points": ["-0.53 | -5.40 | 2.631 | (4.764)", "-0.41 | -4.16 | 1.430 | (3.566)", "-0.29 | -2.91 | 0.633 | (2.734)", "-0.17 | -1.72 | 0.200 | (2.213)", "0.00 | 0.00 | 0.000 | 1.750", "0.10 | 1.01 | 0.051 | 1.558", "0.20 | 2.02 | 0.181 | 1.379", "0.30 | 3.03 | 0.355 | 1.194", "0.40 | 4.04 | 0.547 | 0.995", "0.50 | 5.05 | 0.742 | 0.780", "0.60 | 6.06 | 0.933 | 0.560", "0.70 | 7.07 | 1.127 | 0.350", "0.80 | 8.08 | 1.335 | 0.171", "0.90 | 9.09 | 1.578 | 0.046", "1.00 | 10.10 | 1.875 | 0.000", "1.18 | 11.89 | 2.591 | 0.172", "1.33 | 13.40 | 3.430 | 0.618", "1.48 | 14.98 | 4.563 | 1.405", "1.65 | 16.65 | 6.049 | 2.595"]}, "host_crystal": {"primitive_cell_Å": ["4.9192 0.0000 0.0000", "-2.4596 4.2602 0.0000", "0.0000 0.0000 5.4160"], "supercell_matrix": [[-2, 1, 0], [-2, -3, 0], [2, 1, 2]], "nearest_image_Å": 13, "means_over_directions_in_r²SCAN": {"optical_permittivity": 2.4, "static_permittivity": 4.5, "mean_longitudinal_optical_phonon_meV": 124}, "masses_of_one_band_and_valley_in_HSE06": {"electron": {"density_of_states": 0.49, "harmonic_mean": 0.49}, "hole": {"density_of_states": 4.2, "harmonic_mean": 3.0}}}, "notes_on_the_results": {"notes_with_values_in_HSE06_unless_they_name_another_method": ["In Ga_Si–N_O(+1), Ga has left its site.", "This Ga_Si–N_O(0) lies 3.29 eV above the lowest that was found at that charge, and so is metastable. The level between the two charges' lowest states is at 1.88 eV from the valence band's edge.", "In Ga_Si–N_O(0), Ga has left its site.", "At its own structure Ga_Si–N_O(0) has a lower electronic state than the one whose values are given: by 0.19 eV in r²SCAN (net spin 0 μB).", "At the other charge's structure Ga_Si–N_O(0) has a lower electronic state than the one whose values are given: by 2.83 eV in HSE06 (net spin 0 μB), 3.18 eV in HISS (net spin 0 μB) and 2.64 eV in r²SCAN (net spin 0 μB).", "In HSE06 and HISS the bound on the hole's barrier holds only on this straight line. Two parabolas with the mean relaxation energy would cross at under half that height, so a bent path may be far lower.", "In HSE06, DD-r²SCAN, HISS and r²SCAN an atom moves by over 0.6 Å, so one straight vibration describes the change only roughly.", "A level that involves a strongly relaxed state can depend on the cell. "]}, "run_times": ["HSE06 relaxation and search for lower electronic states in our DFT code, 4 runs (144 atoms): 20 to 56 s each on one H100.", "HSE06 in our DFT code: both charges' relaxations, the points of both curves, and the searches for lower electronic states (144 atoms): 316 s on one H100.", "HSE06 relaxation of the perfect supercell, and band edges in the primitive cell, in our DFT code (144 atoms): 15 s on one H200.", "HSE06 electron–phonon couplings with the band edges in our DFT code (144 atoms): 131 s on one H100.", "DD-r²SCAN in our DFT code: both charges' relaxations, the points of both curves, and the searches for lower electronic states (144 atoms): 352 s on one H100.", "DD-r²SCAN relaxation of the perfect supercell, and band edges in the primitive cell, in our DFT code (144 atoms): 14 s on one H200.", "HISS in our DFT code: both charges' relaxations, the points of both curves, and the searches for lower electronic states (144 atoms): 288 s on one H100.", "HISS relaxation of the perfect supercell, and band edges in the primitive cell, in our DFT code (144 atoms): 24 s on one H200.", "r²SCAN in our DFT code: both charges' relaxations, the points of both curves, and the searches for lower electronic states (144 atoms): 976 s on 32 vCPUs (AMD EPYC 9755).", "r²SCAN relaxation of the perfect supercell, and band edges in the primitive cell, in our DFT code (144 atoms): 10 s on 32 vCPUs (AMD EPYC)."]}